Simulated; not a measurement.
{"material": "amorphous Ti₆₈Zn₁₈Ta₈Al₆ oxide", "family": "optical oxide films and glasses", "design": {"base": "Ti", "second": "Ta", "second_percent": 8, "third": "Al", "third_percent": 6, "fourth": "Zn", "fourth_percent": 18}, "nominal_atomic_percent": {"Al": 2.12, "O": 64.66, "Ta": 2.83, "Ti": 24.03, "Zn": 6.36}, "method": "One cell of this glass, which learned potentials quenched from the melt and DFT then relaxed. One cell's values scatter about the glass's. Springs kept the hot anions from pairing. So fast a quench leaves more disorder than a real glass has, and the composition may really crystallise or unmix. VASP then calculated the cells in r²SCAN+rVV10 at one k-point, without spin. A cell counts as relaxed if no force is over 0.15 eV/Å. A learned potential proposes how the ions follow a strain or a field, and directions in which it slides are pinned. That can leave one cell's modulus a fifth too high. The moduli are Voigt's averages, an upper bound. Neighbours are counted within 1.32 times the cation's usual distance to its three nearest anions, and their means are over the cations. The mean bond length averages each kind of bond's median. The formation energy is from the elements' crystals and molecules, whose runs had their own cutoff and k-meshes, with no correction. The electrons' responses are plain r²SCAN's. The spectrum is of independent electrons on a finer mesh, with the empty bands raised by HSE06's shift. Tauc's line is fitted where α is 30,000 to 200,000 per cm, and no gap is given where it ends well below the cells' lowest transitions. The index is at 633 nm, from ε∞ in a finite field, with that spectrum's dispersion.", "check_against_measurements": {"summary": "Against measurements on dense films and bulk glasses of oxides and oxynitrides, this method's mean error, and its root-mean-square error in a change, were: density 1% low and 5% (45 cases); Young's modulus 18% low and 21% (29 cases); index 1% high and 3% (34 cases); dielectric constant κ 3% low and 37% (76 cases); Tauc gap 13% low and 23% (31 cases, and 1 with no value). Over amorphous materials of all sorts, they were 1% high and 2% for 50 bond lengths, and 1% high and 13% for 53 coordination numbers. No formation energy or thermal conductivity was compared.", "properties": {"density": {"bar": "met", "least_change_taken_as_resolved": "12%"}, "Young's modulus": {"bar": "missed, with an error in a change of 21% (23% among films), against a bar of 11% and 64% for predicting no change", "least_change_taken_as_resolved": "26%"}, "refractive index": {"bar": "missed, with an error in a change of 4.1% among films, against a bar of 3.5% and 19% for predicting no change", "least_change_taken_as_resolved": "7%"}, "dielectric constant κ": {"bar": "missed, with an error in a change of 37% (45% among films), against a bar of 15% and 90% for predicting no change", "least_change_taken_as_resolved": "57%"}, "Tauc gap": {"bar": "missed, with an error in a change of 23%, against a bar of 9% and 39% for predicting no change", "least_change_taken_as_resolved": "26%"}, "mean bond length": {"bar": "missed, with an error in a change of 2.7% among films, against a bar of 2% and 22% for predicting no change", "least_change_taken_as_resolved": "4%"}, "mean coordination number": {"bar": "missed, with an error in a change of 13% (15% among films), against a bar of 10% and 69% for predicting no change", "least_change_taken_as_resolved": "17%"}}}, "atoms_in_the_cell": {"Al": 1, "O": 63, "Ta": 3, "Ti": 24, "Zn": 6}, "density_g_per_cm3": 4.606, "youngs_modulus_gpa": 103.769, "mean_coordination": 5.265, "mean_bond_length_angstrom": 1.943, "formation_energy_ev_per_atom": -3.051, "bulk_modulus_gpa": 92.464, "shear_modulus_gpa": 39.517, "failures": [], "structure_from_the_learned_potential": {"cubic_cell_side_angstrom": 10.382, "positions_angstrom": {"Al": [[3.078, 8.748, 8.177]], "O": [[1.838, 3.948, 10.12], [1.138, 5.135, 3.203], [2.282, 6.514, 1.058], [9.381, 9.479, 3.673], [5.243, 10.061, 6.908], [3.224, 4.152, 5.69], [4.064, 1.771, 6.432], [6.881, 8.945, 9.098], [4.441, 5.022, 10.335], [6.768, 7.873, 3.502], [0.083, 1.914, 10.002], [1.84, 9.21, 1.003], [9.68, 3.235, 7.852], [5.238, 10.119, 1.49], [0.898, 10.345, 8.767], [4.935, 5.076, 7.624], [4.342, 7.7, 2.716], [4.441, 10.102, 4.371], [7.875, 8.625, 6.489], [1.653, 7.911, 8.892], [6.902, 3.493, 8.718], [7.028, 6.173, 9.091], [3.746, 5.583, 3.72], [8.339, 3.961, 4.081], [1.685, 4.572, 7.713], [8.326, 5.127, 6.909], [10.319, 3.641, 1.736], [0.121, 4.665, 5.392], [1.782, 10.332, 3.993], [5.798, 5.4, 2.495], [0.033, 9.316, 6.323], [7.908, 3.296, 0.94], [6.166, 1.063, 8.769], [10.275, 7.9, 1.892], [2.722, 1.611, 0.747], [0.114, 0.408, 1.503], [5.167, 7.314, 0.481], [1.699, 7.96, 3.724], [8.701, 0.272, 8.226], [9.625, 8.41, 9.714], [1.396, 1.896, 7.037], [6.379, 5.792, 5.463], [9.248, 1.97, 3.125], [6.546, 1.544, 3.602], [1.832, 6.671, 5.961], [7.981, 0.938, 0.385], [2.655, 9.266, 6.53], [8.353, 6.128, 1.816], [5.263, 2.55, 0.712], [3.119, 4.137, 1.865], [7.219, 0.509, 5.706], [6.565, 2.939, 5.882], [0.029, 5.942, 0.035], [4.186, 2.375, 3.786], [3.486, 10.175, 9.113], [3.713, 2.651, 8.723], [7.704, 8.698, 1.299], [1.368, 2.709, 4.079], [4.339, 7.56, 5.356], [10.017, 6.778, 7.531], [9.475, 1.316, 5.532], [9.372, 6.945, 4.41], [4.215, 7.437, 8.184]], "Ta": [[2.98, 3.766, 3.862], [6.632, 4.369, 7.066], [4.166, 5.978, 1.707]], "Ti": [[5.291, 0.991, 5.229], [4.471, 0.933, 8.139], [10.29, 4.843, 7.182], [0.088, 8.438, 7.966], [8.593, 7.613, 2.779], [8.966, 9.87, 5.413], [0.968, 7.644, 0.334], [3.457, 3.175, 0.145], [6.984, 9.936, 7.523], [9.348, 2.009, 1.292], [5.267, 6.314, 9.212], [0.857, 6.498, 4.549], [5.429, 6.662, 4.214], [7.879, 2.148, 4.607], [5.784, 8.554, 1.813], [0.748, 9.471, 2.76], [10.17, 1.519, 8.214], [8.183, 9.55, 10.123], [10.188, 3.714, 3.67], [1.163, 4.875, 1.05], [3.051, 8.883, 4.858], [1.464, 0.464, 0.086], [6.771, 2.367, 10.133], [2.694, 3.171, 7.203]], "Zn": [[8.499, 6.198, 10.23], [7.458, 4.493, 2.397], [3.56, 6.158, 6.648], [1.08, 1.132, 5.289], [5.002, 1.395, 2.299], [8.152, 6.798, 5.953]]}}, "structure_relaxed_by_dft": {"cubic_cell_side_angstrom": 10.398, "positions_angstrom": {"Al": [[3.102, 8.754, 8.205]], "O": [[1.847, 3.949, 10.119], [1.118, 5.151, 3.189], [2.286, 6.522, 1.064], [9.392, 9.495, 3.681], [5.253, 10.096, 6.928], [3.202, 4.159, 5.683], [4.099, 1.808, 6.462], [6.963, 8.928, 9.08], [4.431, 5.02, 10.337], [6.78, 7.853, 3.484], [0.086, 1.914, 10.017], [1.829, 9.233, 1.006], [9.747, 3.285, 7.913], [5.261, 10.133, 1.497], [0.889, 10.385, 8.764], [4.927, 5.051, 7.625], [4.372, 7.707, 2.704], [4.406, 10.124, 4.414], [7.868, 8.651, 6.472], [1.686, 7.92, 8.926], [6.922, 3.443, 8.698], [7.036, 6.108, 9.069], [3.716, 5.613, 3.708], [8.359, 3.982, 4.084], [1.737, 4.631, 7.713], [8.369, 5.126, 6.891], [10.341, 3.636, 1.739], [0.147, 4.681, 5.397], [1.753, 10.348, 4.025], [5.786, 5.379, 2.505], [0.015, 9.306, 6.35], [7.936, 3.323, 0.918], [6.15, 1.018, 8.847], [10.289, 7.91, 1.902], [2.73, 1.613, 0.762], [0.123, 0.423, 1.515], [5.206, 7.296, 0.47], [1.708, 7.983, 3.727], [8.689, 0.333, 8.233], [9.693, 8.48, 9.739], [1.415, 1.937, 7.048], [6.377, 5.814, 5.483], [9.23, 1.977, 3.134], [6.535, 1.527, 3.629], [1.804, 6.727, 5.976], [8.006, 0.945, 0.403], [2.653, 9.285, 6.576], [8.351, 6.129, 1.801], [5.28, 2.561, 0.72], [3.104, 4.148, 1.859], [7.231, 0.525, 5.716], [6.588, 2.964, 5.876], [0.027, 5.957, 0.03], [4.172, 2.381, 3.777], [3.472, 10.192, 9.135], [3.708, 2.64, 8.759], [7.729, 8.718, 1.295], [1.349, 2.719, 4.063], [4.319, 7.56, 5.357], [10.034, 6.783, 7.6], [9.498, 1.315, 5.567], [9.384, 6.957, 4.409], [4.238, 7.445, 8.193]], "Ta": [[2.968, 3.779, 3.855], [6.656, 4.388, 7.07], [4.16, 5.99, 1.7]], "Ti": [[5.293, 0.996, 5.254], [4.476, 0.936, 8.173], [10.339, 4.879, 7.198], [0.132, 8.446, 7.992], [8.598, 7.61, 2.765], [8.985, 9.882, 5.428], [0.981, 7.664, 0.352], [3.472, 3.178, 0.155], [7.002, 9.971, 7.538], [9.376, 2.013, 1.292], [5.267, 6.293, 9.214], [0.854, 6.516, 4.539], [5.418, 6.665, 4.215], [7.894, 2.129, 4.611], [5.81, 8.558, 1.793], [0.738, 9.492, 2.771], [10.187, 1.535, 8.218], [8.225, 9.571, 10.137], [10.197, 3.741, 3.679], [1.159, 4.872, 1.034], [3.027, 8.888, 4.895], [1.465, 0.48, 0.08], [6.797, 2.366, 10.151], [2.722, 3.2, 7.225]], "Zn": [[8.508, 6.066, 10.223], [7.452, 4.491, 2.408], [3.526, 6.144, 6.667], [1.087, 1.177, 5.302], [5.005, 1.401, 2.306], [8.164, 6.815, 5.971]]}}, "run_times": ["melt and quench on the learned potential PET-MAD-S 1.6 (with VASP's single points, to correct its pressure), 6 runs (97 to 102 atoms): 3,741 to 7,690 s each on 4 vCPUs (AMD EPYC, Intel Xeon).", "r²SCAN+rVV10 relaxation in VASP, 6 runs (97 to 102 atoms): 758 to 8,422 s each on 16 vCPUs (AMD EPYC, Intel Xeon).", "r²SCAN response to a field in VASP, 4 runs (99 to 102 atoms): 1,985 to 2,525 s each on 16 vCPUs (AMD EPYC).", "r²SCAN+rVV10 force constants in VASP, 4 runs (99 to 102 atoms): 1,220 to 1,555 s each on 16 vCPUs (AMD EPYC, Intel Xeon).", "r²SCAN+rVV10 elastic constants in VASP, 6 runs (97 to 102 atoms): 2,655 to 5,785 s each on 16 vCPUs (AMD EPYC).", "HSE06 levels in VASP, 4 runs (99 to 102 atoms): 315 to 459 s each on 16 vCPUs (AMD EPYC).", "r²SCAN optical spectrum in VASP, 4 runs (99 to 102 atoms): 582 to 1,500 s each on 16 vCPUs (AMD EPYC, Intel Xeon)."]}